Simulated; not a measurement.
{"formula": "Ag2V2O7", "space_group": "C2/m", "property": "band gap and magnetic moments under pressure", "method": {"name": "r²SCAN, from cells of slightly less and more volume with the shape and atoms relaxed, at 0 K", "program": "dft", "known_error": "In our tests of r²SCAN on nine mostly stiff crystals without moments, the gap's dE/d ln V was on average 1.0 eV from the measured one and its dE/dP 7 meV per GPa, though a soft crystal's error per GPa can be many times that, and those tests say nothing of a magnet's slopes."}, "notes": ["The remaining notes are on the crystal's structure and ground state.", "r²SCAN can choose the wrong magnetic order, or give one to a crystal that really has none."], "caution": "Some of these results are doubtful; see the notes after them.", "structure": {"cell": {"a": 6.946, "b": 8.706, "c": 5.022, "beta": 96.55}, "sites": [["Ag", "4g", 0, 0.3104, 0], ["V", "4i", 0.2383, 0, 0.4144], ["O", "2c", 0, 0, 0.5], ["O", "4i", 0.3824, 0, 0.7078], ["O", "8j", 0.2338, 0.3353, 0.766]], "relaxed_in": "r²SCAN", "starting_structure": "a calculated one from the Alexandria database"}, "values": {"gap_slope_with_pressure_meV_per_GPa": -28.8, "gap_slope_with_log_volume_eV": 1.59, "least_direct_gap_slope_with_log_volume_eV": 1.2, "log_moment_slope_with_log_volume": 0.51, "hydrostatic_bulk_modulus_GPa": 55.1}, "ground_state": {"method": "r²SCAN", "program": "dft", "energy_above_hull_meV_per_atom": 89, "band_gap_eV": 0.21, "magnetic_order": "antiferromagnetic"}, "notes_on_the_results": {"notes": ["With 1% less and more volume (steps of 0.01 in ln V), and the shape and atoms relaxed, in the same magnetic order, the pressure changes by +0.56 and −0.54 GPa, which is a bulk modulus of 55.1 GPa. Each 1% of volume changes a by 0.17%, b by 0.75% and c by 0.07%, and the angles too.", "The r²SCAN gap changes by −16 meV when squeezed and by +16 meV when stretched, so dE/d ln V is 1.59 eV and dE/dP is −28.8 meV per GPa.", "The least direct gap changes by −12 meV when squeezed and by +12 meV when stretched, so its dE/d ln V is 1.20 eV and its dE/dP is −21.7 meV per GPa.", "The integral of the spin density's size, which is 0.11 μB per atom, changes by −0.55% when squeezed and by +0.47% when stretched, so d ln m/d ln V is 0.51.", "Its elastic constants didn't settle whether the structure is mechanically stable, and these results are for it with its symmetry kept.", "The remaining notes are on the crystal's structure and ground state.", "Another structure of this formula, one built by analogy with a form of Cu₂V₂O₇, in space group C2/c, lies 36 meV per atom below the crystal.", "Without a U, the gap in r²SCAN of a compound with moments on an open d shell can be several times too narrow."]}, "run_times": {"this_property": ["r²SCAN relaxation in a fixed cell, 7 runs (11 atoms, 288 k-points, spin-polarised): from 26 s (2 steps) to 2.1 min (6 steps) on 16 vCPUs, summing to 6.8 min.", "r²SCAN single point with band energies, 3 runs (11 atoms, 288 k-points, bands at 223 k-points, spin-polarised): 17 to 27 s each on 16 vCPUs (AMD EPYC), summing to 61 s.", "Together these used 2.1 vCPU-hours."]}}